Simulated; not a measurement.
{"formula": "Sc6WO12", "space_group": "R-3", "property": "Seebeck coefficient against doping and temperature", "of": {"carriers": "electrons"}, "method": {"name": "Boltzmann equation at a constant relaxation time, on r²SCAN's bands with spin–orbit coupling", "program": "The DFT code and BoltzTraP2 26.3.1", "known_error": "In our only tests with gaps over 1 eV in r²SCAN, on three oxides and TiCoSb, whose gaps reach 2.2 eV, it fell short of all 14 measured coefficients, typically by a third."}, "notes": ["BoltzTraP2 interpolated the bands from 116 k-points that symmetry leaves distinct, and misses further points near the edges by about 2 meV.", "Each mass is that of one parabolic band with as many electrons and the same conductivity or Seebeck coefficient.", "The values without an axis are for grains of all orientations side by side.", "While one sign of carrier conducts, the coefficient depends on how the relaxation time changes with energy, and not on its length. The second set of values has scattering in proportion to the density of states, which in doped crystals missed measurements by more, nearly always falling short, and sometimes had the wrong sign.", "Doping only moves the Fermi level in the static crystal's bands, which is crude at 10²¹ per cm³. Phonon drag and polarons are left out, and whether the crystal can be so doped or so heated isn't calculated.", "The remaining notes are on the crystal's structure and ground state.", "In a wide-gap oxide of Ti, V, Nb, Ta, Mo or W, the gap in r²SCAN is typically 0 to 15% below the measured edge of absorption, by our tests."], "caution": "Some of these results are doubtful; see the notes after them.", "values": {"net_doping_per_cm3": [1e+18, 1e+19, 1e+20, 1e+21], "seebeck_coefficient_microvolt_per_K": {"300 K": [-758, -560, -360, -156], "600 K": [-790, -591, -392, -190], "900 K": [-814, -616, -417, -216]}, "seebeck_coefficient_with_scattering_by_density_of_states_microvolt_per_K": {"300 K": [-739, -541, -342, -139], "600 K": [-792, -594, -395, -196], "900 K": [-826, -628, -430, -232]}, "seebeck_coefficient_by_axis_microvolt_per_K": {"a": {"300 K": [-765, -566, -367, -165], "600 K": [-812, -614, -415, -216], "900 K": [-845, -647, -448, -250]}, "c": {"300 K": [-756, -558, -358, -154], "600 K": [-782, -584, -385, -180], "900 K": [-802, -603, -404, -202]}}, "conductivity_over_relaxation_time_1e18_per_ohm_m_s": {"300 K": [0.002, 0.02, 0.2, 1.7], "600 K": [0.001, 0.01, 0.099, 0.88], "900 K": [0.00068, 0.0068, 0.068, 0.62]}, "conductivity_over_relaxation_time_by_axis_1e18_per_ohm_m_s": {"a": {"300 K": [0.00069, 0.0069, 0.068, 0.59], "600 K": [0.00038, 0.0038, 0.038, 0.35], "900 K": [0.0003, 0.003, 0.03, 0.28]}, "c": {"300 K": [0.0046, 0.046, 0.45, 3.9], "600 K": [0.0022, 0.022, 0.22, 2.0], "900 K": [0.0015, 0.015, 0.14, 1.3]}}, "fermi_level_above_the_conduction_band_bottom_eV": {"300 K": [-0.19, -0.13, -0.08, -0.01], "600 K": [-0.43, -0.31, -0.19, -0.06], "900 K": [-0.67, -0.49, -0.31, -0.12]}, "conductivity_mass_in_electron_masses": {"300 K": [14, 14, 14, 17], "600 K": [28, 28, 28, 32], "900 K": [41, 41, 42, 45]}, "seebeck_mass_in_electron_masses": {"300 K": [7.8, 7.8, 7.6, 6.5], "600 K": [5.0, 5.0, 4.9, 4.4], "900 K": [4.0, 4.0, 4.0, 3.7]}, "highest_power_factor_over_relaxation_time_1e10_W_per_m_K2_s": {"300 K": 4.5, "600 K": 3.2, "900 K": 2.9}, "doping_at_that_power_factor_per_cm3": {"300 K": 6e+20, "600 K": 9e+20, "900 K": 1e+21}, "seebeck_coefficient_at_that_power_factor_microvolt_per_K": {"300 K": -202, "600 K": -204, "900 K": -216}, "gap_of_these_bands_eV": 3.56}, "structure": {"cell": {"a": 9.242, "c": 8.728}, "sites": [["Sc", "18f", 0.0331, 0.2498, 0.639], ["W", "3a", 0, 0, 0], ["O", "18f", 0.0243, 0.1847, 0.8796], ["O", "18f", 0.0242, 0.2169, 0.3945]], "relaxed_in": "r²SCAN", "starting_structure": "a calculated one from the Materials Cloud three-dimensional crystals database, as copied in the data set Massive Atomic Diversity"}, "ground_state": {"method": "r²SCAN", "program": "dft", "energy_above_hull_meV_per_atom": 0, "magnetic_order": "none"}, "notes_on_the_results": {"notes": ["The electrons are so heavy that they may hop rather than move in bands, which the calculation assumes.", "The bands have a gap of 3.56 eV, against a gap of 3.63 eV without spin–orbit coupling.", "Within 0.3 eV of their bottom, the conduction bands have minima at the zone-boundary point k = (0.5, 0.5, 0) (one valley) and at Γ (one valley, 0.15 eV higher). Here k is in the reciprocal axes of the conventional cell. Valleys with a barrier of under 15 meV between them count as one.", "The highest power factor is sought among the dopings of 10¹⁷ to 10²¹ per cm³ that give the coefficient the carriers' own sign, and leave the Fermi level within 0.5 eV of the gap. At 900 K it is still rising at one of those limits."]}, "run_times": {"this_property": ["r²SCAN+SOC single point with band energies, 3 runs (19 atoms, 54 k-points): from 59 s (bands at 15 k-points) to 3.5 min (bands at 109 k-points) on 16 vCPUs (AMD EPYC), summing to 6.0 min.", "BoltzTraP2, band interpolation and Boltzmann transport (19 atoms, 15 bands, 116 irreducible k-points): 6 s on 4 vCPUs (Intel Xeon).", "BoltzTraP2, band interpolation and search for valleys (19 atoms, 15 bands, 116 irreducible k-points): 2 s on 4 vCPUs (Intel Xeon).", "Together these used 97 vCPU-minutes."]}}